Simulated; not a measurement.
{"formula": "AuCd3", "space_group": "P6_3cm", "property": "relaxed structure and formation energy", "method": {"name": "r²SCAN", "program": "dft", "known_error": "On alloys and other crystals with few anions or none in our tests, it missed measured formation enthalpies by 0.05 eV per atom and volumes by 1.5% on average. Its competing phases and elements may have used any of our builds. Put on one zero, their energies agreed within 0.13 meV per atom in nine of ten, but about one magnetic run in fifty ended in another state."}, "notes": ["A learned potential took the relaxation's first steps, and DFT finished it. No distortion of lower symmetry was looked for, except any that an order of spins or orbitals brings, so the crystal may be unstable against one.", "The values with spin–orbit coupling rest on a further run, with no atom moved. All the others leave it out.", "The hull is built from a list of measured and predicted phases of these elements, in the same method. Most of those were relaxed by a learned potential and then loosely by DFT, which in a few left the potential's cell as it was.", "In our tests the cohesive energies of 22 transition metals missed by 0.4 eV per atom on average, and a compound carries its elements' errors in proportion.", "The states at the Fermi level are averaged over about 0.1 eV.", "A label such as Cd1 counts that element's sites, in the structure's order.", "The formation energy is relative to fcc Au and hcp Cd."], "values": {"formation_energy_eV_per_atom": -0.169, "energy_above_hull_meV_per_atom": 0, "cohesive_energy_eV_per_atom": 1.83, "band_gap_eV": 0.0, "states_at_fermi_level_per_eV_per_atom": 0.2, "unenhanced_sommerfeld_coefficient_mJ_per_K2_per_mol_of_atoms": 0.46, "density_g_per_cm3": 10.65, "volume_Å3_per_atom": 20.83, "magnetic_order": "none", "formation_energy_with_spin_orbit_eV_per_atom": -0.176, "band_gap_with_spin_orbit_eV": 0.0, "states_at_fermi_level_with_spin_orbit_per_eV_per_atom": 0.2, "dimensions_of_bonding": 3, "is_polar": true, "nearest_neighbours_Å": {"Au–Cd": 2.78}, "neighbours": {"Au": "11 Cd at 2.78 to 3.39 Å", "Cd1": "3 Au at 2.79 Å and 9 Cd (3 at 3.11, 3 at 3.22 and 3 at 3.28 Å) [distorted icosahedron]", "Cd2": "3 Au at 2.78 Å and 9 Cd (3 at 3.11, 3 at 3.18 and 3 at 3.60 Å)", "Cd3": "4 Au (1 at 2.82, 2 at 2.97 and 1 at 3.39 Å) and 8 Cd at 2.97 to 3.28 Å", "Cd4": "4 Au (1 at 2.82, 1 at 2.91 and 2 at 3.21 Å) and 9 Cd (7 at 2.97 to 3.18 and 2 at 3.60 Å)"}, "lowest_mixture_of_other_formulas": [{"formula": "Au4Cd9", "space_group": "I4/mmm", "share_of_atoms": 0.65, "formation_energy_eV_per_atom": -0.188, "structure_is_from": "OQMD"}, {"formula": "AuCd6", "space_group": "Cmcm", "share_of_atoms": 0.35, "formation_energy_eV_per_atom": -0.087, "structure_is_from": "Alexandria"}], "energy_above_that_mixture_meV_per_atom": -16}, "measured": ["Measured at an unlisted temperature: a = 8.147 Å and c = 8.511 Å (Alasafi and Schubert, Journal of the Less Common Metals, 1977; COD 1510082). The relaxed volume is 2.2% larger. In the measured cell, the relaxed fractional coordinates put every atom within 0.07 Å of its measured place.", "Measured: density 10.88 g/cm³ (Cu3P type, X-ray density, X-ray diffraction).", "Measured: volume 20.38 Å³/atom (diffraction)."], "structure": {"cell": {"a": 8.227, "c": 8.53}, "sites": [["Au", "6c", 0.3298, 0, 0], ["Cd", "2a", 0, 0, 0.0738], ["Cd", "4b", "1/3", "2/3", 0.4599], ["Cd", "6c", 0.298, 0, 0.3291], ["Cd", "6c", 0.364, 0, 0.6711]], "relaxed_in": "r²SCAN", "before_relaxation": {"source": "a measured one from the Crystallography Open Database", "space_group": "P6_3cm", "cell": {"a": 8.147, "c": 8.511}, "sites": [["Au", "6c", 0.332, 0, 0], ["Cd", "2a", 0, 0, 0.081], ["Cd", "4b", "1/3", "2/3", 0.456], ["Cd", "6c", 0.292, 0, 0.328], ["Cd", "6c", 0.363, 0, 0.67]]}}, "notes_on_the_results": {"notes": ["Learned potentials relaxed some other structures of this formula and put them higher, and DFT didn't calculate them, so one may still be lower. The nearest are in space groups Pm-3n and P-6m2, and are estimated to lie about 35 and 100 meV per atom higher.", "The relaxed crystal is itself among the listed phases, one from the Materials Project, and the Materials Project or the COD lists a sample in its space group.", "No lower state came from starting with parallel spins."]}, "run_times": {"relaxation_and_ground_state": ["The learned potential PET-MAD, first guess at the structure, which DFT may not use (24 atoms): 10 s on 4 vCPUs (AMD EPYC).", "r²SCAN single point, 2 runs (24 atoms): 60 s (100 k-points, light settings) and 73 s (3×3×3 k-mesh, spin-polarised) on 4 vCPUs (Intel Xeon).", "r²SCAN single point, 3 runs (24 atoms): from 12 s (100 k-points, spin-polarised, light settings) to 35 s (6×6×6 k-mesh) on 16 vCPUs, summing to 62 s.", "r²SCAN relaxation, 2 runs (24 atoms): 70 s (6×6×6 k-mesh, 7 steps) and 79 s (5×5×5 k-mesh, 5 steps) on 16 vCPUs.", "r²SCAN single point with band energies (24 atoms, 5×5×5 k-mesh, bands at 58 k-points): 28 s on 16 vCPUs (AMD EPYC).", "r²SCAN single point with density of states (24 atoms, 4×4×4 k-mesh, 8×8×8 k-mesh for the density of states): 19 s on 16 vCPUs (AMD EPYC).", "r²SCAN+SOC single point with density of states (24 atoms, 4×4×4 k-mesh, 8×8×8 k-mesh for the density of states): 99 s on 16 vCPUs (AMD EPYC).", "Together these used 1.7 vCPU-hours."]}}